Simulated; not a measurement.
{"formula": "K3Au3Sb2", "space_group": "R-3m", "property": "point defect", "of": {"defect": "Te on Sb's site"}, "method": {"name": "DD-RSH-CAM supercell at one k-point, with the atoms held where r²SCAN+rVV10 left them after a search in PBEsol, and corrected for its size", "program": "VASP 6.6.1, with our DFT code for the band gap and the permittivities, and pydefect 0.10.1 for the correction", "known_error": "Seventeen donors' levels were 0.19 eV from measured ones on average, but the six deeper than 0.1 eV were 0.4 off and the worst 1.7."}, "notes": ["Charges from +1 to −1 were calculated, in a supercell of 48 atoms whose images lie 11.8 Å apart. There, at one mean-value k-point, away from Γ, VASP relaxed ten defect structures with PBEsol, and then, with r²SCAN+rVV10, the best at each charge that the defect held. A relaxation stops, often at its first step in the second functional, once it is predicted to gain under 4 meV more in the first or 8 meV in the second, and that gain is counted. One that runs out of steps may have up to 50 meV left. The size correction (after Kumagai and Oba) uses a static permittivity of 14.5 to 17.2 by axis.", "Only the nearest neighbours are listed, so longer bonds may be left out.", "A shallow level's depth isn't the hybrid's own, since the model takes its mass and permittivity from the study in r²SCAN.", "The remaining notes are on the crystal's structure and ground state.", "Without spin–orbit coupling, a narrow gap in r²SCAN+rVV10 of a compound of Sb, Te, Hg or Tl can be too wide as well as too narrow.", "With spin–orbit coupling a gap in r²SCAN+rVV10 is usually too narrow, so it needn't be nearer the real one than the gap without."], "values": {"host_band_gap_eV": 1.57, "stable_charges": [1, 0], "transition_levels": [{"charges": "+1/0", "above_valence_band_eV": 1.56, "below_conduction_band_eV": 0.01, "kind": "shallow donor"}]}, "structure": {"cell": {"a": 6.154, "c": 21.542}, "sites": [["K", "3a", 0, 0, 0], ["K", "6c", 0, 0, 0.4204], ["Au", "9d", 0.5, 0, 0.5], ["Sb", "6c", 0, 0, 0.2599]], "relaxed_in": "r²SCAN+rVV10", "starting_structure": "a measured one from the Crystallography Open Database"}, "ground_state": {"method": "r²SCAN+rVV10", "program": "our DFT code", "energy_above_hull_meV_per_atom": 0, "magnetic_order": "none"}, "notes_on_the_results": {"notes": ["VASP then ran DD-RSH-CAM on three of the defect's structures and on the perfect cell, with the atoms held. Those are the states that were stable in r²SCAN or might become so, and the hybrid hasn't tested any other charge. The valence-band top is the perfect cell's highest level, moved by r²SCAN's step from its k-point to the true top, and the gap of 1.6 eV is DD-RSH-CAM's by our DFT code. These values leave out spin–orbit coupling, which narrows the ground state's gap by 0.31 eV. DD-RSH-CAM's share of exact exchange falls from 100% at short range to 10% at long range, which is the inverse of the crystal's electronic permittivity, and is half way between at 0.4 Å. Where a band edge is made of d levels whose shell isn't full, DD-RSH-CAM's gap can be far too wide: by 1 to 3 eV in the monoxides from MnO to NiO (Liu et al., 2020, J. Phys.: Condens. Matter 32, 015502). In our tests it is 0.7 eV too wide in TiO₂, whose shell is empty, and in LiCoO₂, whose cobalt has no moment, it is 6.5 eV where HSE06 gives 4.2.", "As the Fermi level rises through the gap, the defect's charge goes from +1 to 0. (+1/0) is shallow: no deeper state of its electron was found, and a hydrogen-like model with a calculated band mass of 0.22 free-electron masses binds it by roughly 0.013 eV. No negative state was found to be stable in the gap (though the crossing (+1/−1) lies only 0.16 eV inside the conduction band).", "Counting from the valence-band top, the study from r²SCAN+rVV10's energies, in HSE06's gap of 1.4 eV, has (+1/0) shallow, about 0.013 eV from the conduction-band bottom by a hydrogen-like model.", "At a charge of +1, it has 3 Au at 2.74 Å and 4 K at 3.45 to 3.58 Å, where Sb had 3 Au at 2.68 Å and 4 K at 3.46 to 3.57 Å."]}, "run_times": {"this_property": ["Our DFT code, r²SCAN DFPT permittivity and Born charges with their ground state (8 atoms, 108 k-points, 7×7×7 k-mesh for the density and further k-points of its own for the field's response): 98 s on 16 vCPUs (AMD EPYC).", "Our DFT code, RPA@r²SCAN dielectric matrix at one q-point with its ground state (8 atoms, 4 k-points, 983 empty bands, 150 eV screening cutoff): 15 s on 16 vCPUs (Intel Xeon).", "Our DFT code, DD-RSH-CAM single point (8 atoms, 108 k-points): 61 s on 16 vCPUs (Intel Xeon).", "Our DFT code, DD-RSH-CAM's screened stand-in single point with band energies (8 atoms, 108 k-points, bands at 2 k-points): 2.2 min on 16 vCPUs (Intel Xeon).", "Our DFT code, r²SCAN single point, 2 runs (8 atoms): 7 s (50 k-points) and 10 s (196 k-points) on 4 vCPUs (AMD EPYC).", "Our DFT code, r²SCAN single point with band energies, 2 runs (8 atoms, 50 k-points): 9 s (bands at 26 k-points) and 13 s (bands at 48 k-points) on 4 vCPUs (AMD EPYC).", "Our DFT code, HSE06 single point with band energies (8 atoms, 108 k-points, bands at 2 k-points): 86 s on 16 vCPUs (Intel Xeon).", "Our DFT code, r²SCAN single point with band energies (8 atoms, 108 k-points, bands at 4 k-points): 8 s on 4 vCPUs (Intel Xeon).", "Our DFT code, r²SCAN DFPT Γ-point phonons, permittivity and Born charges with their ground state (8 atoms, 108 k-points, 7×7×7 k-mesh for the density and further k-points of its own for the field's response): 2.6 min on 16 vCPUs (Intel Xeon).", "pydefect, finite-size charge corrections, 12 runs: 2 to 3 s each on 4 vCPUs, summing to 30 s.", "Its runs, timed or not, include those on the perfect crystal, and the semilocal search for the defect's structures."]}}